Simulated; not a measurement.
{"material": "amorphous As₃₂Sb₁₅Te₂₉.₇S₂₃.₃", "family": "chalcogenide glasses", "design": {"Ge": 0, "As": 32, "Sb": 15, "Si": 0, "Ga": 0, "chalcogens": {"Te": 56, "S": 44}}, "nominal_atomic_percent": {"As": 32, "Sb": 15, "Te": 29.68, "S": 23.32}, "method": "One small cell of this glass, which a learned potential quenched from the melt. r²SCAN-D3 in the DFT code relaxed the atoms without spin, in a cell whose volume the potential had set, and HSE06 was run on the result. A gap lies between a cell's highest filled and lowest empty levels at Γ. The gap without tail states leaves about four orbitals per hundred atoms out of each band. The formation energy is from the elements' crystals, with no correction. The quench is many orders of magnitude faster than any real melt's, and the glass has no hydrogen or pores, so a deposited film may be denser or lighter. This composition may crystallise or unmix when it is really melted. In tests r²SCAN-D3 lowered the potential's resting cells by 20 to 75 meV/atom, so the potential's structures are approximate. No glass with Sb and without Ge was compared with measurements. In such selenides this potential has given Sb four Se at 2.72 Å, where measured Ge–Ga–Sb–Se glasses have three at 2.58 Å, so this network may be its artefact.", "check_against_measurements": "None of these values has been checked against measurements.", "atoms_in_the_cell": {"As": 26, "S": 19, "Sb": 12, "Te": 24}, "shows_crystalline_order": false, "formation_energy_ev_per_atom": 0.002, "r2scan_gap_ev": 0.675, "r2scan_gap_without_tail_states_ev": 1.271, "hse06_gap_ev": 0.954, "hse06_gap_without_tail_states_ev": 1.621, "relaxation": {"converged": true, "steps": 27, "energy_change_ev": -3.154, "largest_force_left_ev_per_angstrom": 0.057}, "structure_from_the_learned_potential": {"cubic_cell_side_angstrom": 13.519, "positions_angstrom": {"As": [[7.139, 1.014, 0.513], [1.956, 9.78, 4.391], [11.213, 9.938, 10.016], [2.214, 12.213, 4.942], [4.189, 4.422, 6.133], [2.042, 5.402, 2.727], [3.55, 2.05, 5.48], [12.69, 1.388, 1.012], [13.329, 9.196, 11.232], [9.441, 5.416, 3.491], [9.967, 3.164, 7.86], [11.763, 5.815, 6.147], [10.464, 6.847, 1.656], [8.384, 7.574, 0.396], [9.308, 13.422, 13.496], [5.843, 11.652, 1.143], [12.646, 11.595, 6.355], [9.534, 5.287, 12.049], [1.46, 11.615, 7.241], [6.978, 11.031, 8.935], [4.67, 10.018, 7.175], [12.348, 9.048, 0.004], [1.037, 8.135, 0.694], [10.527, 2.051, 13.432], [2.24, 9.293, 6.801], [3.594, 4.225, 8.593]], "S": [[9.371, 10.113, 1.848], [6.868, 8.966, 9.836], [13.237, 7.013, 10.691], [10.949, 5.178, 8.19], [7.519, 5.498, 13.412], [9.442, 7.499, 11.885], [7.786, 12.64, 3.845], [7.364, 6.223, 3.473], [3.721, 11.424, 10.229], [5.5, 1.477, 4.563], [12.186, 11.954, 9.655], [9.872, 10.471, 11.748], [1.109, 13.475, 11.596], [9.949, 6.794, 5.247], [0.431, 7.042, 2.593], [4.958, 11.417, 5.424], [11.082, 5.188, 0.23], [6.505, 10.809, 12.663], [5.838, 9.741, 2.335]], "Sb": [[0.789, 5.932, 12.633], [8.555, 12.43, 10.842], [10.331, 13.242, 8.7], [10.509, 12.239, 2.172], [0.556, 2.217, 12.319], [7.921, 7.65, 8.026], [4.322, 9.829, 11.962], [7.803, 10.166, 3.799], [3.56, 13.46, 11.673], [13.405, 2.416, 5.15], [6.137, 4.638, 2.041], [6.615, 13.241, 5.971]], "Te": [[11.469, 2.15, 10.948], [7.515, 3.795, 6.972], [3.539, 6.175, 11.834], [0.818, 1.297, 8.138], [8.422, 2.514, 2.242], [3.685, 0.993, 7.947], [12.804, 9.471, 4.758], [3.343, 6.827, 9.167], [4.117, 6.822, 1.934], [7.013, 5.226, 9.274], [3.361, 2.6, 0.339], [6.563, 0.992, 9.833], [6.978, 2.709, 11.918], [9.08, 10.947, 7.336], [5.815, 7.9, 6.111], [2.554, 0.765, 2.149], [12.755, 8.023, 7.232], [13.269, 13.157, 4.275], [3.202, 11.646, 0.502], [2.016, 5.678, 5.36], [10.59, 2.319, 5.433], [12.759, 11.576, 0.552], [0.96, 4.021, 8.718], [12.84, 3.538, 2.525]]}}, "structure_relaxed_by_dft": {"cubic_cell_side_angstrom": 13.519, "positions_angstrom": {"As": [[7.329, 0.709, 0.617], [1.953, 9.821, 4.263], [11.153, 9.789, 10.115], [2.322, 12.27, 4.637], [4.068, 4.39, 6.266], [2.115, 5.378, 2.716], [3.647, 1.869, 6.251], [13.148, 1.349, 0.695], [13.306, 9.261, 11.345], [9.179, 5.38, 3.178], [10.611, 3.393, 7.614], [11.568, 6.278, 5.724], [10.416, 6.766, 1.428], [8.525, 7.476, 13.396], [9.581, 13.274, 0.077], [5.934, 11.236, 1.241], [12.557, 11.946, 5.931], [9.871, 5.18, 11.71], [1.368, 11.974, 6.909], [6.727, 10.728, 9.232], [4.535, 10.017, 7.464], [12.188, 8.867, 0.033], [0.85, 7.935, 0.767], [10.788, 1.904, 0.002], [2.048, 9.585, 6.706], [3.618, 4.522, 8.736]], "S": [[8.949, 10.221, 1.89], [6.819, 8.566, 9.88], [13.239, 7.068, 10.748], [11.054, 5.619, 7.839], [7.881, 5.362, 12.801], [9.792, 7.413, 11.515], [7.709, 12.639, 4.065], [7.071, 6.138, 2.923], [3.401, 10.712, 10.703], [5.549, 1.597, 5.155], [12.013, 11.801, 9.529], [9.872, 10.344, 11.898], [1.08, 13.093, 11.648], [9.588, 6.971, 4.838], [0.271, 6.848, 2.66], [4.79, 11.86, 6.179], [11.237, 5.182, 0.065], [5.942, 9.738, 13.058], [5.508, 9.919, 3.034]], "Sb": [[0.831, 5.861, 12.539], [8.249, 12.059, 11.203], [10.024, 13.165, 9.152], [10.43, 12.107, 2.353], [0.682, 2.015, 11.797], [7.78, 7.565, 7.87], [3.489, 9.466, 12.788], [7.71, 10.139, 4.095], [3.502, 13.058, 11.814], [0.571, 2.604, 4.979], [5.927, 4.403, 1.493], [6.886, 13.194, 6.317]], "Te": [[11.28, 1.847, 10.947], [8.133, 3.517, 6.682], [3.653, 6.554, 11.83], [0.71, 1.755, 8.17], [8.128, 2.56, 2.268], [3.676, 1.221, 9.003], [12.692, 9.753, 4.409], [3.31, 7.127, 9.122], [4.016, 6.898, 1.825], [7.109, 4.897, 8.811], [3.457, 2.575, 13.085], [6.564, 1.07, 9.617], [7.295, 2.317, 11.99], [8.707, 10.856, 7.496], [5.568, 8.034, 6.058], [3.908, 2.44, 2.339], [12.216, 8.576, 6.911], [13.496, 13.382, 3.925], [3.4, 12.091, 1.05], [1.834, 5.547, 5.437], [11.278, 3.058, 5.075], [12.875, 11.125, 1.199], [0.985, 4.465, 8.807], [13.124, 3.423, 2.229]]}}, "run_times": ["a learned potential's quench at 0.5 K/ps in LAMMPS, 4 melts to a run, 4 runs (399 to 401 atoms): 4,748 to 5,291 s each on 4 vCPUs (AMD EPYC).", "a learned potential's quench of 6 small cells in LAMMPS (81 atoms): 152 s on 4 vCPUs (AMD EPYC).", "r²SCAN-D3 relaxation, 6 runs (81 atoms): 168 to 270 s each on 16 vCPUs (AMD EPYC, Intel Xeon).", "r²SCAN-D3 single point, 6 runs (81 atoms): 8 to 21 s each on 16 vCPUs (AMD EPYC, Intel Xeon).", "HSE06 single point, 6 runs (81 atoms): 24 to 40 s each on 16 vCPUs (AMD EPYC)."]}